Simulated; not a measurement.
{"formula": "PtSb2", "space_group": "Pa-3", "property": "relaxed structure and ground state", "method": {"name": "RPBE", "program": "dft", "in_general": "The crystal is relaxed with density functional theory in a plane-wave PAW code, using RPBE, a GGA functional, with spin. DFT starts from a learned potential's guess (PET-MAD or PET-OMat) where that lies near the starting structure, and from the starting structure too where the guess goes far. A few collinear magnetic orders are tried wherever a moment survives, and the relaxation keeps the starting symmetry unless such an order lowers it. All this is at 0 K, for perfectly ordered crystals, without zero-point energy, spin–orbit coupling, a Hubbard U or long-range dispersion forces."}, "values": {"volume_Å3_per_atom": 23.93, "density_g_per_cm3": 10.15, "formation_energy_eV_per_atom": -0.45, "band_gap_eV": 0.0, "magnetic_order": "none"}, "structure": {"cell": {"a": 6.597}, "sites": [["Pt", "4a", 0, 0, 0], ["Sb", "8c", 0.375, 0.375, 0.375]], "relaxed_in": "RPBE", "starting_structure": "a measured one from the Crystallography Open Database", "before_relaxation": {"space_group": "Pa-3", "cell": {"a": 6.442}, "sites": [["Pt", "4a", 0, 0, 0], ["Sb", "8c", 0.3753, 0.3753, 0.3753]]}}, "measured": ["Measured at an unlisted temperature: a = 6.442 Å (Zeitschrift für anorganische und allgemeine Chemie, 1994; COD 9012348). The relaxed volume is 7.4% larger. In the measured cell, the relaxed fractional coordinates put every atom within 0.01 Å of its measured place."], "notes_on_the_results": {"notes": ["Relaxed PtSb₂: space group Pa-3, 12 atoms in the primitive cell, 23.93 Å³ per atom, 10.15 g/cm³", "Neighbours: Pt has 6 Sb at 2.74 Å [octahedron, angles 85 to 95°]. Sb has 3 Pt at 2.74 Å and 1 Sb at 2.86 Å.", "Formation energy: −0.450 eV per atom, from fcc Pt (space group Fm-3m) and rhombohedral Sb (space group R-3m).", "Magnetism: no moments. No lower state came from starting with parallel spins.", "Band gap (RPBE): none, as the valence and conduction bands overlap, by at least 0.32 eV. The density of states at the Fermi level, averaged over about 0.1 eV, is 0.14 per eV per atom."]}, "run_times": {"this_calculation": ["RPBE single point, 5 runs (12 atoms): from 9 s (108 k-points, light settings) to 32 s (108 k-points, spin-polarised, light settings) on 4 vCPUs (Intel Xeon), summing to 89 s.", "RPBE relaxation (12 atoms, 128 k-points, 5 steps): 66 s on 4 vCPUs (Intel Xeon).", "RPBE single point with band energies, 3 runs (12 atoms, 250 k-points): from 20 s (bands at 22 k-points) to 26 s (bands at 24 k-points) on 4 vCPUs (Intel Xeon), summing to 70 s.", "RPBE single point with band energies (12 atoms, 250 k-points, bands at 164 k-points): 34 s on 16 vCPUs (Intel Xeon).", "Together these used 24 vCPU-minutes."]}}